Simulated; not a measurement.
{"formula": "C22H18N2O4", "space_group": "P-1", "property": "band gap", "method": {"name": "HSE06, without phonons or spin–orbit coupling, but for the values that name the coupling", "program": "dft", "known_error": ""}, "notes": ["Coordinates of k are in the reciprocal axes of the conventional cell."], "structure": {"cell": {"a": 3.728, "b": 10.588, "c": 11.792, "alpha": 67, "beta": 91.43, "gamma": 88.18}, "sites": [["C", "2i", 0.0104, 0.0358, 0.4395], ["C", "2i", 0.1725, 0.9789, 0.3553], ["C", "2i", 0.2223, 0.1702, 0.9544], ["C", "2i", 0.247, 0.3005, 0.9511], ["C", "2i", 0.3054, 0.403, 0.3605], ["C", "2i", 0.3355, 0.5351, 0.3525], ["C", "2i", 0.3408, 0.1427, 0.8539], ["C", "2i", 0.3913, 0.4034, 0.848], ["C", "2i", 0.4254, 0.5402, 0.8365], ["C", "2i", 0.4253, 0.365, 0.2652], ["C", "2i", 0.4891, 0.6341, 0.2489], ["H", "2i", 0.0844, 0.8576, 0.6026], ["H", "2i", 0.1188, 0.0896, 0.0338], ["H", "2i", 0.1598, 0.3243, 0.0279], ["H", "2i", 0.1872, 0.3271, 0.4403], ["H", "2i", 0.2433, 0.5663, 0.4246], ["H", "2i", 0.3279, 0.041, 0.8524], ["H", "2i", 0.3288, 0.5694, 0.9093], ["H", "2i", 0.3571, 0.813, 0.3383], ["H", "2i", 0.3959, 0.261, 0.2711], ["O", "2i", 0.2419, 0.0546, 0.2498], ["O", "2i", 0.238, 0.8453, 0.4034], ["N", "2i", 0.4808, 0.2359, 0.7567]], "relaxed_in": "r²SCAN+rVV10", "starting_structure": "a measured one from the Crystallography Open Database"}, "values": {"band_gap_eV": 3.49, "gap_type": "indirect", "valence_top_at": "zone-boundary point k = (0, 0, 0.5)", "conduction_bottom_at": "zone-boundary point k = (0.5, 0.5, 0)", "least_direct_gap_eV": 3.72, "least_direct_gap_at": "Γ", "band_gap_with_spin_orbit_eV": 3.49}, "ground_state": {"method": "r²SCAN+rVV10", "program": "dft", "energy_above_hull_meV_per_atom": 192, "band_gap_eV": 2.75, "magnetic_order": "none"}, "notes_on_the_results": {"notes": ["Spin–orbit coupling doesn't change the gap in r²SCAN on this structure, and so is taken not to change HSE06's.", "The remaining notes are on the crystal's structure and ground state.", "Its volume ends 5% smaller than in the measured structure from which it began. The calculation leaves out thermal and zero-point expansion."]}, "run_times": {"this_property": ["HSE06 single point with band energies (46 atoms, 24 k-points, bands at 4 k-points): 44 s on 32 vCPUs (Intel Xeon).", "r²SCAN single point, 2 runs (46 atoms): 12 s (24 k-points) and 12 s (90 k-points) on 16 vCPUs (Intel Xeon).", "r²SCAN single point with band energies, 2 runs (46 atoms, 24 k-points): 13 s (bands at 38 k-points) and 36 s (bands at 106 k-points) on 16 vCPUs (Intel Xeon).", "r²SCAN+SOC single point with band energies (46 atoms, 24 k-points, with a search for the band edges over many further k-points): 14 s on 16 vCPUs (AMD EPYC).", "Together these used 47 vCPU-minutes.", "Of these, the runs added for a study of the band edges with spin–orbit coupling (methods run: r²SCAN, r²SCAN+SOC) used 23 vCPU-minutes.", "A calculation may also rest on runs that weren't added for it."]}}